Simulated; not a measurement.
{"formula": "Bi6MgO8(SO4)2", "space_group": "C2", "property": "point defect", "of": {"defect": "O vacancy", "site": ["O", "2b", 0, 0.2774, 0.5]}, "method": {"name": "DD-RSH-CAM supercell at one k-point, with the atoms held where r²SCAN left them after a search in PBEsol, and corrected for its size", "program": "VASP 6.6.1, with our DFT code for the band gap and the permittivities, and pydefect 0.10.1 for the correction", "known_error": "Seven anion vacancies' levels were 0.2 eV from measured ones on average."}, "notes": ["VASP then ran DD-RSH-CAM on seven of the defect's structures and on the perfect cell, with the atoms held. Those are the states that were stable in r²SCAN or might become so, and the hybrid hasn't tested any other charge. The valence-band top is the perfect cell's highest level, moved by r²SCAN's step from its k-point to the true top, and the gap of 5.4 eV is DD-RSH-CAM's by our DFT code. These values leave out spin–orbit coupling, which narrows the ground state's gap by 0.33 eV. DD-RSH-CAM's share of exact exchange falls from 100% at short range to 24% at long range, which is the inverse of the crystal's electronic permittivity, and is half way between at 0.4 Å.", "A charge more negative than −2 would be unusual for this defect, and isn't counted.", "Only the nearest neighbours are listed, so longer bonds may be left out.", "In our tests on nine oxides of Zn, Cd or main-group metals, DD-RSH-CAM's gap was always wider than the measured one, by 0.7 eV on average. So this gap may be too wide, and levels may lie nearer one edge or both than is given.", "The remaining notes are on the crystal's structure and ground state.", "With spin–orbit coupling a gap in r²SCAN is usually too narrow, so it needn't be nearer the real one than the gap without."], "caution": "Some of these results are doubtful; see the notes after them.", "structure": {"cell": {"a": 15.557, "b": 5.543, "c": 11.347, "beta": 131.85}, "sites": [["Bi", "4c", 0.0221, 0, 0.6947], ["Bi", "4c", 0.1535, 0.5054, 0.6457], ["Bi", "4c", 0.1608, 0.5787, 0.9906], ["Mg", "2a", 0, 0.9898, 0], ["S", "4c", 0.142, 0.4674, 0.2733], ["O", "2b", 0, 0.2774, 0.5], ["O", "2b", 0, 0.7558, 0.5], ["O", "4c", 0.0696, 0.4965, 0.3145], ["O", "4c", 0.093, 0.9313, 0.9436], ["O", "4c", 0.1061, 0.2437, 0.1776], ["O", "4c", 0.1192, 0.6775, 0.1723], ["O", "4c", 0.1622, 0.7286, 0.8111], ["O", "4c", 0.1729, 0.2339, 0.8141], ["O", "4c", 0.2348, 0.9551, 0.5871]], "relaxed_in": "r²SCAN", "starting_structure": "a guess, made by putting other elements into another crystal's structure, and relaxing or resizing it with learned potentials"}, "values": {"host_band_gap_eV": 5.36, "stable_charges": [2, 0], "further_charges_may_be_stable": true, "transition_levels": [{"charges": "+2/0", "above_valence_band_eV": 3.32, "below_conduction_band_eV": 2.04}]}, "ground_state": {"method": "r²SCAN", "program": "our DFT code", "energy_above_hull_meV_per_atom": 0, "magnetic_order": "none"}, "notes_on_the_results": {"notes": ["Charges from +2 to −4 were calculated, in a supercell of 75 atoms whose images lie 11.3 Å apart. There, at one mean-value k-point, away from Γ, VASP relaxed 20 defect structures with PBEsol, and then, with r²SCAN, the best at each charge that the defect held. A relaxation stops, often at its first step in the second functional, once it is predicted to gain under 4 meV more in the first or 8 meV in the second, and that gain is counted. One that runs out of steps may have up to 50 meV left. The size correction (after Kumagai and Oba) uses a static permittivity of 13 to 28 by axis. Of three sites it is on the one that is lowest at a charge of +2, by 2.66 and 2.69 eV in PBEsol. Its other charges were started only there, and on another site its levels may differ. Of the nine sites that O has, only three were calculated.", "The study in r²SCAN has these doubts. At a charge of −2, but for the move of the conduction-band bottom to HSE06's, electrons are bound hardly more deeply than in the perfect crystal, if at all, and may lie on the host. So that charge isn't counted. At a charge of −4, but for the move of the conduction-band bottom to HSE06's, electrons are bound hardly more deeply than in the perfect crystal, if at all, and may lie on the host. So that charge isn't counted. Whether a charge more negative than 0 is stable isn't known, since that turns on an energy that this method can't give. The hybrid ran only on its structures, so a level beside a charge of −2 and −4 isn't settled here either.", "As the Fermi level rises through the gap, the defect's charge seems to go from +2 to 0, then −4. (+2/0) lies 3.32 eV above the valence-band top and 2.04 eV below the conduction-band bottom. It takes more than one electron at once (negative U), and there the charge +1 lies 0.41 eV higher. (0/−4) isn't settled, and came out 4.51 eV above the valence-band top and 0.85 eV below the conduction-band bottom. It takes more than one electron at once (negative U), and there the charge −1 lies 0.31 eV higher, −2 lies 0.08 eV higher and −3 lies 0.15 eV higher.", "Counting from the valence-band top, the study from r²SCAN's energies, in HSE06's gap of 4.3 eV, has (+2/0) at 2.69 eV; (0/−2) at 3.89 eV; (−2/−4) at 3.96 eV. That puts (+2/0) 1.62 eV, (0/−2) 0.42 eV and (−2/−4) 0.34 eV below HSE06's conduction-band bottom. Not all of that study's levels are settled.", "At a charge of +2, its 4 nearest Bi (at first 2.18 to 2.52 Å away) move about 0.2 Å outwards, and its nearest O (at first 2.65 Å away) moves about 0.55 Å inwards. At a charge of 0, its 4 nearest Bi (at first 2.18 to 2.52 Å away) move by up to 0.1 Å outwards and 0.2 Å inwards, and its nearest O (at first 2.65 Å away) moves about 0.15 Å outwards. At a charge of −4, one O atom nearby moves 1.1 Å away from the site, and then has 3 Bi at 2.18 to 2.28 Å and 2 O at 2.55 to 2.59 Å, while 4 other O atoms move 0.5 to 0.6 Å.", "At a charge of −2, DD-RSH-CAM leaves a force of 0.8 eV/Å, net of any in the perfect cell, on an atom of a localised state that misses being stable by 0.08 eV, so that state might gain up to some tenths of an eV by relaxing.", "At a charge of −4 the defect has more electrons than its kind usually holds. The extra electrons may be trapped on the host's atoms beside it, and no run shows whether they would be lower if trapped far away.", "The remaining notes are on the crystal's structure and ground state.", "Without spin–orbit coupling, a wide gap in r²SCAN of an oxide of Bi is typically within about 10% of the measured edge of absorption."]}, "run_times": {"this_property": ["Our DFT code, r²SCAN DFPT permittivity and Born charges with their ground state (25 atoms, 24 k-points, further k-points of its own for the field's response): 30 s on 16 vCPUs (AMD EPYC).", "Our DFT code, RPA@r²SCAN dielectric matrix at one q-point with its ground state (25 atoms, 3 k-points, 1,520 empty bands, 150 eV screening cutoff): 81 s on 16 vCPUs (AMD EPYC).", "Our DFT code, DD-RSH-CAM single point (25 atoms, 24 k-points): 2.9 min on 16 vCPUs (AMD EPYC).", "Our DFT code, DD-RSH-CAM's screened stand-in single point with band energies (25 atoms, 24 k-points, bands at 1 k-point): 3.5 min on 16 vCPUs (AMD EPYC).", "Our DFT code, r²SCAN single point (25 atoms, 24 k-points): 19 s on 4 vCPUs (Intel Xeon).", "Our DFT code, HSE06 single point with band energies (25 atoms, 24 k-points, bands at 1 k-point): 2.5 min on 16 vCPUs (Intel Xeon).", "Our DFT code, r²SCAN single point with band energies (25 atoms, 72 k-points, bands at 4 k-points): 15 s on 16 vCPUs (Intel Xeon).", "Our DFT code, r²SCAN DFPT Γ-point phonons, permittivity and Born charges with their ground state (25 atoms, 24 k-points, further k-points of its own for the field's response): 2.3 min on 16 vCPUs (Intel Xeon).", "pydefect, finite-size charge corrections, 29 runs: 2 to 3 s each on 4 vCPUs, summing to 70 s.", "Its runs, timed or not, include those on the perfect crystal, and the semilocal search for the defect's structures."]}}